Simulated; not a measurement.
{"formula": "Gd0.25Bi0.75VO4", "space_group": "I4_1/amd", "property": "random alloy", "of": {"alloy": "Gd1-xBixVO4", "x": 0.75}, "method": {"name": "r²SCAN on a special quasirandom cell of 96 atoms, at 0 K and without the entropy of mixing; the gap is HSE06's without spin–orbit coupling, from that cell's highest filled level to its lowest empty one", "program": "The DFT code, and icet 4.0 for the arrangement", "known_error": "In our tests on 25 oxides of early transition metals to which it gave 2 to 4 eV, HSE06 missed the measured gap, mostly an edge of absorption, by 0.4 eV on average, and was usually too wide."}, "notes": ["The gap is that of one small arrangement, whose outermost levels may lie on a few atoms, so it can differ in a larger cell.", "In our tests two codes' mixing energies differed by up to 1.3 meV per atom, which here would be 0.04 eV in the interaction parameter.", "r²SCAN can choose the wrong magnetic order for an end member, or give one to a crystal that really has none.", "Spin–orbit coupling is left out, which may narrow the gap.", "The cell holds only 4 Gd atoms, so it is a rough stand-in for a random alloy.", "The distances are means over each shared site's 8 nearest atoms."], "caution": "Some of these results are doubtful; see the notes after them.", "structure": {"origin_choice": 2, "cell": {"a": 7.283, "c": 6.415}, "sites": [[{"Gd": 0.25, "Bi": 0.75}, "4a", 0, 0.75, 0.125], ["V", "4b", 0, 0.25, 0.375], ["O", "16h", 0, 0.0687, 0.2051]], "relaxed_in": "r²SCAN", "starting_structure": "one between the relaxed GdVO4 and BiVO4, both begun in the structure of GdVO4, which is a measured one from the Crystallography Open Database"}, "values": {"band_gap_eV": 4.0, "mixing_energy_meV_per_atom": 0.8, "interaction_parameter_eV_per_shared_site": 0.027, "formation_energy_eV_per_atom": -2.398, "net_spin_moment_μB_per_atom": 0.0, "mean_sizes_of_spin_moments_in_atomic_spheres_μB": {"Gd": 6.88}, "density_g_per_cm3": 6.07, "volume_Å3_per_atom": 14.18, "volume_above_vegards_law_percent": 0.0, "mean_nearest_neighbour_distances_Å": {"Gd–O": 2.41, "Bi–O": 2.45}}, "ground_state": {"method": "r²SCAN", "program": "dft", "energy_above_hull_meV_per_atom": 1}, "notes_on_the_results": {"notes": ["The cell's spins were started in the antiferromagnetic order that was found for GdVO4. No other start was tried, so a lower state may exist, and a real alloy's spins may be disordered. The mixing energy is taken from each end member's own lowest state, which for BiVO4 has no moments.", "The structure is the supercell's average, in GdVO4's symmetry, and the atoms lie up to 0.05 Å from its sites. A learned potential took the relaxation's first steps, and DFT finished it.", "The formation energy is relative to rhombohedral Bi, ferromagnetic hcp Gd, bcc V and O₂ molecules.", "Another structure of this formula, one built by analogy with a form of GdY₃V₄O₁₆, in space group C222, is level with the crystal, and has nearly the same volume."]}, "run_times": {"this_property": ["r²SCAN single point, 10 runs (spin-polarised): from 5 s (12 atoms, 4×4×4 k-mesh) to 24 s (12 atoms, 6×6×6 k-mesh) on 4 vCPUs, summing to 2.2 min.", "r²SCAN relaxation, 2 runs (12 atoms, spin-polarised, 6 steps): 19 s (4×4×4 k-mesh) and 19 s (32 k-points) on 4 vCPUs (Intel Xeon).", "r²SCAN single point with band energies (12 atoms, 6×6×6 k-mesh, bands at 60 k-points, spin-polarised): 14 s on 16 vCPUs (AMD EPYC).", "r²SCAN single point with band energies (12 atoms, 6×6×6 k-mesh, bands at 4 k-points, spin-polarised): 25 s on 4 vCPUs (Intel Xeon 6975P-C).", "The learned potential PET-OMat, first guess at the structure, which DFT may not use (12 atoms): 9 s on 4 vCPUs (AMD EPYC).", "r²SCAN single point, 3 runs (12 atoms): from 9 s (6×6×6 k-mesh) to 12 s (4×4×4 k-mesh, spin-polarised) on 4 vCPUs (Intel Xeon), summing to 32 s.", "r²SCAN single point (96 atoms, 3×3×3 k-mesh, spin-polarised): 5.2 min on 16 vCPUs (Intel Xeon).", "r²SCAN relaxation, 3 runs (12 atoms): from 7 s (32 k-points, 2 steps) to 17 s (45 k-points, 6 steps) on 4 vCPUs (Intel Xeon), summing to 36 s.", "r²SCAN relaxation (96 atoms, 8 k-points, spin-polarised, 5 steps): 2.5 min on 16 vCPUs (Intel Xeon).", "r²SCAN single point with band energies, 3 runs (12 atoms, 4×4×4 k-mesh): from 8 s (bands at 17 k-points) to 18 s (bands at 32 k-points) on 4 vCPUs (Intel Xeon), summing to 39 s.", "r²SCAN single point with band energies, 3 runs (96 atoms, 3×3×3 k-mesh, spin-polarised): from 6.9 min (bands at 17 k-points) to 18 min (bands at 52 k-points) on 16 vCPUs (Intel Xeon), summing to 34 min.", "The learned potential PET-OMat, relaxations of the shaken end members, with the choice of their supercell (96 atoms): 41 s on 4 vCPUs (AMD EPYC).", "icet and the learned potential PET-OMat, search for a special quasirandom structure, and its relaxation to start DFT from (96 atoms): 32 s on 4 vCPUs (AMD EPYC).", "HSE06 single point with band energies (96 atoms, 8 k-points, bands at 3 k-points, spin-polarised): 7.0 min on 32 vCPUs (AMD EPYC).", "Together these used 15 vCPU-hours.", "Its runs, timed or not, include those on its pure end members."]}}